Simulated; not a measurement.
{"formula": "Pt2AuIn", "space_group": "Pmmm", "property": "band gap", "method": {"name": "HSE06, without phonons or spin–orbit coupling", "program": "dft", "known_error": "In our tests HSE06 closed several narrow gaps, of up to 0.3 eV, and an optical one of 0.75 eV. A zero can also be false where the real crystal has a lower symmetry."}, "structure": {"cell": {"a": 3.001, "b": 3.823, "c": 5.877}, "sites": [["Pt", "2q", 0, 0, 0.2529], ["Au", "1f", 0.5, 0.5, 0], ["In", "1h", 0.5, 0.5, 0.5]], "relaxed_in": "r²SCAN", "starting_structure": "a calculated one from the Alexandria database"}, "values": {"band_gap_eV": 0.0, "band_gap_with_spin_orbit_eV": null}, "ground_state": {"method": "r²SCAN", "program": "dft", "energy_above_hull_meV_per_atom": 78, "band_gap_eV": 0.0, "band_gap_with_spin_orbit_eV": 0.0, "magnetic_order": "none"}, "notes_on_the_results": {"notes": ["HSE06 with spin–orbit coupling wasn't run, since so plain a metal would have no gap with it either.", "The remaining notes are on the crystal's structure and ground state.", "Another structure of this formula, one built by analogy with a form of Pt₂CuIn, in space group P4/mmm, lies 67 meV per atom below the crystal."]}, "run_times": {"this_property": ["HSE06 single point with band energies (4 atoms, 315 k-points, bands at 8 k-points): 13 s on 16 vCPUs (Intel Xeon)."]}}